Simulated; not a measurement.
{"formula": "MnZn2Ga", "space_group": "P4/mmm", "property": "magnetocrystalline anisotropy and orbital moments", "method": {"name": "r²SCAN with spin–orbit coupling, in the projected form, by second variation, summed by tetrahedra", "program": "dft", "known_error": "On 20 ferromagnetic metals in our tests, given their measured structures and orders, it had the measured easy direction for 16 and the anisotropy constant within a factor of two for 10, but another order can reverse its sign. r²SCAN has no unique form for spins that can tilt. On 60 random magnets with small cells, in the DFT code but with smearing, older PAW data and coarser k-meshes, the spin–orbit part in its multicollinear form, which we trust less, differed from the projected form's by a median of 21%, and had the other sign for 6. In the projected form, second variation came within 10% of self-consistent runs for 56 of the 58 of those that had both."}, "notes": ["These values belong to the calculated collinear order, which may well not be the real one, and another order would have others.", "The anisotropy field is 2K/M, the magnetic hardness is √(K/μ₀M²), and the bound on the energy product is for a coercivity as large as that field.", "The anisotropy is for 0 K, and includes the dipolar energy. We haven't tested the orbital moments against measurements.", "The remaining notes are on the crystal's structure and ground state.", "r²SCAN can give a metal moments that are too large, or that the real one lacks, and can choose the wrong order."], "caution": "The crystal's structure or ground state is in some doubt; see the notes after the results.", "structure": {"cell": {"a": 3.781, "c": 3.911}, "sites": [["Mn", "1a", 0, 0, 0], ["Zn", "2e", 0, 0.5, 0.5], ["Ga", "1c", 0.5, 0.5, 0]], "relaxed_in": "r²SCAN", "starting_structure": "a calculated one from the Alexandria database"}, "values": {"anisotropy_constant_MJ_per_m3": 0.086, "anisotropy_energy_meV_per_magnetic_atom": 0.03, "easy_axis": "c", "direction_is_clear_of_the_k_point_error": true, "anisotropy_field_T": 0.33, "magnetic_hardness_parameter": 0.5, "bound_on_the_energy_product_kJ_per_m3": 84, "spin_magnetisation_T": 0.65, "orbital_moments_μB": {"spins along c": {"Mn": 0.016, "Ga": -0.003}, "spins along a": {"Mn": 0.014, "Ga": -0.001}}}, "ground_state": {"method": "r²SCAN", "program": "dft", "energy_above_hull_meV_per_atom": 0, "magnetic_order": "ferromagnetic", "kind_of_order_is_decided_in_this_method": false}, "notes_on_the_results": {"notes": ["Spin–orbit coupling is added to the collinear state by second variation. In r²SCAN the spin moments within atomic spheres are Mn 3.43, Zn −0.07, Ga −0.11 μB.", "The easy axis is c. Spins at right angles to it, along a, cost 0.0299 meV per magnetic atom more, so K = 0.086 MJ/m³, to within about 0.016 from the k-points and how they are summed.", "In meV per magnetic atom, the energy along a less that along c is made of +0.0285 from spin–orbit coupling in second variation with smearing, +0.0027 from removing the smearing and −0.0013 from the dipolar fields between the atoms (without a sample's shape). Half the change in each element's spin–orbit energy is Mn +0.0461, Zn −0.0103, Ga −0.0077. That splits what two elements cause together equally between them, and would add up to the first part if second order were exact.", "Orbital moments are means over a site's atoms, projected on orthogonalised (Löwdin) atomic orbitals, in second variation, and positive where parallel to the atom's spin.", "The dipolar part is summed over the spin density of the run without spin–orbit coupling. It leaves out each atom's field on itself, taking an atom to be all the points that lie nearest to it. With touching spheres as the atoms, it would be −0.0010 meV per magnetic atom, in place of −0.0013.", "In its projected form, r²SCAN sees the spin density only along the direction that is being tested, so a tilt of the spins away from that direction has no exchange field.", "The finest k-mesh has 5,488 points. The directions' energies are summed on it by tetrahedra, which have no smearing but converge more slowly with the k-mesh. The density, the spin and orbital moments and the elements' shares have a Gaussian smearing of 0.1 eV. The PAW data and the cutoff, of 528 eV, are the defaults of the DFT code.", "The remaining notes are on the crystal's structure and ground state.", "The magnetic order is undecided, since the lowest states are too close to rank with confidence."]}, "run_times": {"this_property": ["r²SCAN single point (4 atoms, 686 k-points, spin-polarised): 12 s on 4 vCPUs (Intel Xeon).", "NumPy and SciPy, dipolar sum over the spin density: 2 s on 4 vCPUs (Intel Xeon).", "r²SCAN single point with force-theorem magnetic anisotropy, continued from the converged state (4 atoms, 686 k-points, 5,488-point k-mesh for the non-self-consistent bands, spin-polarised): 97 s on 4 vCPUs (Intel Xeon).", "Together these used 7.4 vCPU-minutes."]}}